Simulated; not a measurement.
{"formula": "RhGa3", "space_group": "P4_2/mnm", "property": "Seebeck coefficient against doping and temperature", "of": {"carriers": "holes"}, "method": {"name": "Boltzmann equation at a constant relaxation time, on HSE06's bands with spin–orbit coupling, as our own script fitted them to its levels and r²SCAN's", "program": "The DFT code and BoltzTraP2 26.3.1", "known_error": "In our tests on five undoped semimetals at 300 K, it had the wrong sign in two, and missed the measured coefficients by 8 to 79 μV/K, while it gave another, Fe₂VAl, a false gap of about 1 eV. In later tests with the DFT code on ScAs and WSi₂, whose bands overlap by over 1 eV, it had the right signs, and missed their small coefficients by up to 7 μV/K. Our only test on a doped crystal whose bands overlap by over 0.1 eV in r²SCAN was Cu₃SbSe₄, which is really a semiconductor, and there it missed measured coefficients by up to 370 μV/K."}, "notes": ["BoltzTraP2 interpolated the bands from 618 k-points that symmetry leaves distinct, and misses further points near the edges by about 3 meV.", "Each mass is that of one parabolic band with as many holes and the same conductivity or Seebeck coefficient. Those are of the holes alone, and count the undoped crystal's own among them.", "The values without an axis are for grains of all orientations side by side.", "While one sign of carrier conducts, the coefficient depends on how the relaxation time changes with energy, and not on its length. The second set of values has scattering in proportion to the density of states, which in doped crystals missed measurements by more, nearly always falling short, and sometimes had the wrong sign. Among undoped semimetals it had the measured sign in CoSi, NbP, NbAs, TaAs and ScAs, but on r²SCAN's bands not in Fe₂VAl.", "Doping only moves the Fermi level in the static crystal's bands, which is crude at 10²¹ per cm³. Phonon drag and polarons are left out, and whether the crystal can be so doped or so heated isn't calculated."], "caution": "Some of these results are doubtful; see the notes after them.", "values": {"net_doping_per_cm3": [1e+18, 1e+19, 1e+20, 1e+21], "seebeck_coefficient_microvolt_per_K": {"300 K": [8, 8, 10, 11], "600 K": [4, 5, 7, 15], "900 K": [-3, -3, -1, 11]}, "seebeck_coefficient_with_scattering_by_density_of_states_microvolt_per_K": {"300 K": [-24, -24, -21, 3], "600 K": [-32, -32, -30, -7], "900 K": [-41, -41, -40, -23]}, "seebeck_coefficient_by_axis_microvolt_per_K": {"a": {"300 K": [-13, -13, -12, -14], "600 K": [-32, -32, -31, -27], "900 K": [-49, -49, -48, -42]}, "c": {"300 K": [28, 29, 31, 23], "600 K": [39, 39, 41, 38], "900 K": [40, 40, 42, 42]}}, "conductivity_over_relaxation_time_1e18_per_ohm_m_s": {"300 K": [85, 85, 87, 100], "600 K": [91, 91, 91, 100], "900 K": [97, 97, 97, 100]}, "conductivity_over_relaxation_time_by_axis_1e18_per_ohm_m_s": {"a": {"300 K": [63, 63, 62, 53], "600 K": [66, 66, 65, 54], "900 K": [71, 71, 69, 56]}, "c": {"300 K": [130, 130, 140, 210], "600 K": [140, 140, 140, 200], "900 K": [150, 150, 150, 190]}}, "undoped_seebeck_coefficient_microvolt_per_K": {"300 K": 8, "600 K": 4, "900 K": -3}, "undoped_seebeck_coefficient_with_scattering_by_density_of_states_microvolt_per_K": {"300 K": -24, "600 K": -32, "900 K": -41}, "undoped_seebeck_coefficient_by_axis_microvolt_per_K": {"a": {"300 K": -13, "600 K": -32, "900 K": -49}, "c": {"300 K": 28, "600 K": 39, "900 K": 40}}, "undoped_conductivity_over_relaxation_time_1e18_per_ohm_m_s": {"300 K": 85, "600 K": 91, "900 K": 97}, "undoped_conductivity_over_relaxation_time_by_axis_1e18_per_ohm_m_s": {"a": {"300 K": 63, "600 K": 66, "900 K": 71}, "c": {"300 K": 130, "600 K": 140, "900 K": 150}}, "undoped_carriers_of_each_sign_per_cm3": {"300 K": 5.5e+20, "600 K": 6.1e+20, "900 K": 6.9e+20}, "fermi_level_below_the_valence_band_top_eV": {"300 K": [0.42, 0.43, 0.44, 0.53], "600 K": [0.41, 0.42, 0.43, 0.53], "900 K": [0.4, 0.41, 0.42, 0.52]}, "conductivity_mass_in_electron_masses": {"300 K": [0.35, 0.35, 0.35, 0.42], "600 K": [0.37, 0.37, 0.38, 0.45], "900 K": [0.41, 0.41, 0.42, 0.5]}, "seebeck_mass_in_electron_masses": {"300 K": [1.2, 1.2, 1.2, 1.1], "600 K": [1.0, 1.0, 1.0, 1.0], "900 K": [0.92, 0.92, 0.93, 0.89]}, "highest_power_factor_over_relaxation_time_1e10_W_per_m_K2_s": {"300 K": 1.9, "600 K": 2.4, "900 K": 1.3}, "doping_at_that_power_factor_per_cm3": {"300 K": 5e+20, "600 K": 9e+20, "900 K": 1e+21}, "seebeck_coefficient_at_that_power_factor_microvolt_per_K": {"300 K": 14, "600 K": 16, "900 K": 11}, "overlap_of_these_bands_eV": 0.78}, "structure": {"cell": {"a": 6.482, "c": 6.58}, "sites": [["Rh", "4f", 0.1597, 0.1597, 0], ["Ga", "4c", 0, 0.5, 0], ["Ga", "8j", 0.357, 0.357, 0.2489]], "relaxed_in": "r²SCAN", "starting_structure": "a calculated one from the Materials Project"}, "ground_state": {"method": "r²SCAN", "program": "dft", "energy_above_hull_meV_per_atom": 16, "magnetic_order": "none"}, "notes_on_the_results": {"notes": ["The bands are r²SCAN's, corrected by a fit to HSE06's own levels at 60 k-points. Near the edges the fit misses a point that is left out of it by about 24 meV, on average.", "The bands have an overlap of 0.78 eV, against an overlap of 0.56 eV in r²SCAN with spin–orbit coupling. A narrow gap or an overlap can change much with the method, and these results with it.", "Within 0.3 eV of their top, the valence bands have maxima at a point near k = (0.37, 0.37, 0.5) (4 valleys). Here k is in the reciprocal axes of the conventional cell. Near the conduction band's bottom the fit misses one of HSE06's own levels by 37 meV. Valleys with a barrier of under 15 meV between them count as one.", "If the real crystal has a gap, even HSE06 may leave it too narrow or closed, since the structure was relaxed without one, which can move the bonds that set it.", "The undoped crystal's own electrons and holes change the coefficient by 10 μV/K or more up to 10²¹ per cm³ at 300 K, up to 10²¹ at 600 K and up to 10²¹ at 900 K, and the second set's often at heavier doping and lower temperature too. Those values, of which some even have their sign reversed, hang on the overlap, and on giving electrons and holes the same relaxation time.", "The undoped values hang on the overlap, and the coefficient above all on the assumption that electrons and holes have the same relaxation time. At 300 and 600 K the two sets disagree even in its sign, so the bands alone don't settle it.", "The highest power factor is sought among the dopings of 10¹⁷ to 10²¹ per cm³ that give the coefficient the carriers' own sign, and leave the Fermi level within 0.5 eV of the overlap. At 900 K it is still rising at one of those limits. At 300, 600 and 900 K its coefficient is under 100 μV/K in size, so the carriers' own conduction of heat would leave a poor thermoelectric.", "The remaining notes are on the crystal's structure and ground state.", "Another structure of this formula, in space group Cmcm, lies 16 meV per atom below the crystal."]}, "run_times": {"this_property": ["r²SCAN+SOC single point with band energies, 15 runs (16 atoms, 200 k-points): from 17 s (bands at 5 k-points) to 54 s (bands at 63 k-points) on 16 vCPUs (AMD EPYC), summing to 10 min.", "Gaussian-process model of a hybrid's correction to the bands, 5 runs: 2 s each on 4 vCPUs (AMD EPYC), summing to 10 s.", "HSE06+SOC single point with band energies, 9 runs (16 atoms, 3×3×3 k-mesh, bands at 6 k-points, light settings): 83 s to 1.8 min each on 32 vCPUs (AMD EPYC), summing to 14 min.", "BoltzTraP2, band interpolation and Boltzmann transport (16 atoms, 16 bands, 618 irreducible k-points): 12 s on 4 vCPUs (AMD EPYC).", "BoltzTraP2, band interpolation and search for valleys (16 atoms, 16 bands, 618 irreducible k-points): 8 s on 4 vCPUs (AMD EPYC).", "Together these used 10 vCPU-hours."]}}